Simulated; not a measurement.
{"formula": "La2Au3Ga6", "space_group": "P-62m", "property": "Mössbauer parameters", "of": {"nucleus": "197Au"}, "method": {"name": "r²SCAN", "program": "dft", "known_error": "Those of linear gold(I) were 11 to 38% too small, and those of square-planar gold(III) up to 1.9 mm/s off, most of all where the measured one is near zero."}, "notes": ["Spin–orbit coupling is left out, which can move the gradients at and beside Au. In our tests it moved some heavy elements' by next to nothing, and Bi's in Bi₂Se₃ by over half.", "The line was fitted to shifts from −1.47 to +2.45 mm/s, so one outside that range may be further off."], "values": {"sites": {"Au": {"isomer_shift_mm_per_s": null, "quadrupole_splitting_mm_per_s": 0.45, "Vzz_1e21_V_per_m2": 4.03, "asymmetry": 0.61, "Vzz_axis": "at right angles to c"}}}, "structure": {"cell": {"a": 7.822, "c": 4.356}, "sites": [["La", "2c", "1/3", "2/3", 0], ["Au", "3g", 0.3629, 0, 0.5], ["Ga", "3f", 0.189, 0, 0], ["Ga", "3g", 0.6914, 0, 0.5]], "relaxed_in": "r²SCAN", "starting_structure": "a calculated one from the Alexandria database"}, "ground_state": {"method": "r²SCAN", "program": "dft", "energy_above_hull_meV_per_atom": 54, "magnetic_order": "none"}, "notes_on_the_results": {"notes": ["The parameters are for atoms at rest. Velocities are for the γ ray of 77.3 keV. The splitting has the sign of eQVzz, for the ground level's tabulated quadrupole moment Q of +547 mb (Stone, IAEA, INDC(NDS)-0833, 2021).", "At Au the isomer shift comes out as +4.22 mm/s.", "At Au, a coarser mesh of k-points changes the quadrupole splitting by 0.05 mm/s.", "By Löwdin's projections in the DFT code, Au's d orbitals hold 9.51 electrons, and dxy + dx²−y² − (dxz + dyz)/2 − dz² is −0.02, with z along the axis of Vzz. These counts move charge from anions to cations, so they compare only between sites with like neighbours, and to about 0.03 electron. A positive imbalance makes Vzz more positive, but uneven p orbitals, which aren't counted, often outweigh it.", "The isomer shift is against a source in Pt, from the density at the nucleus by a straight line that is fitted to the measured shifts of 12 sites. It misses those by nearly a fifth of their range, so the shift isn't given as a value."]}, "run_times": {"this_property": ["r²SCAN single point with electric field gradients (11 atoms, 960 k-points): 48 s on 4 vCPUs (Intel Xeon).", "r²SCAN single point with electric field gradients on a coarser k-mesh as a check (11 atoms, 588 k-points): 46 s on 4 vCPUs (Intel Xeon).", "r²SCAN single point (11 atoms, 588 k-points): 65 s on 4 vCPUs (AMD EPYC).", "Together these used 11 vCPU-minutes."]}}